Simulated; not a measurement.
{"formula": "Zn2P2S7", "space_group": "C2", "property": "orbital make-up of the electronic states", "method": {"name": "r²SCAN, with Löwdin's projections of the states", "program": "our DFT code", "known_error": "In our tests on 61 crystals, our DFT code and VASP agreed within 0.05 eV on a centre and 1 point on a share nine times in ten, but another choice of orbitals often changes a share by 10 to 60% of itself, and typically moves a centre by 0.1 eV, or by 0.3 for an early metal's d and 0.7 for a metal's p."}, "notes": ["Our DFT code projects the states on free atoms' orbitals, made orthogonal by Löwdin's method, and our own script averages over energy, so counts and shares are approximate.", "A shell's centre is the mean energy of the middle 80% of its filled states, over all its element's atoms, and its marks are the means around their 10% and 90% points. Its count includes its share of the bonds, so a formally empty shell has one too.", "In our tests against measurement (in arXiv:1505.05245 and arXiv:2007.11150), r²SCAN put the d states of Zn and Cd 1.6 to 3.2 eV too high.", "Energies are from the valence-band top, and states are counted down to −17 eV. A shell may have gaps between its marks, so its centre is a mean and needn't be a level. Weight in a distant band can pull a mark far out, and the centre too.", "The shares of the highest filled and the lowest empty state are means over any states that are degenerate with them. Those within 0.3 eV can differ, since a flatter band nearby can outweigh that state.", "The remaining notes are on the crystal's structure and ground state.", "The gap in r²SCAN is typically 20 to 30% too narrow, by our tests."], "caution": "Some of these results are doubtful; see the notes after them.", "values": {"filled_shells": {"Zn 3d": {"electrons_per_atom": 10.0, "centre_eV": -6.36, "lower_mark_eV": -6.7, "upper_mark_eV": -5.4}, "P 3p": {"electrons_per_atom": 2.8, "centre_eV": null, "lower_mark_eV": null, "upper_mark_eV": -3.6}, "S 3p": {"electrons_per_atom": 4.7, "centre_eV": -2.6, "lower_mark_eV": -6.5, "upper_mark_eV": -0.5}}, "shares_within_0.3_eV_of_the_valence_band_top_percent": {"S 3p": 94, "Zn 3d": 1, "P 3p": 1, "the rest": 4}, "shares_within_0.3_eV_of_the_conduction_band_bottom_percent": {"S 3p": 48, "P 3p": 10, "the rest": 41}, "shares_of_the_highest_filled_state_percent": {"S 3p": 94, "Zn 3d": 2, "P 3p": 1, "the rest": 3}, "shares_of_the_lowest_empty_state_percent": {"S 3p": 52, "P 3p": 3, "the rest": 45}}, "structure": {"cell": {"a": 10.647, "b": 5.617, "c": 8.294, "beta": 105.78}, "sites": [["Zn", "4c", 0.2048, 0, 0.6484], ["P", "4c", 0.0771, 0.9723, 0.2096], ["S", "2a", 0, 0.204, 0], ["S", "4c", 0.0525, 0.7617, 0.7252], ["S", "4c", 0.1356, 0.2301, 0.3968], ["S", "4c", 0.2201, 0.789, 0.1506]], "relaxed_in": "r²SCAN", "starting_structure": "a calculated one from the Open Quantum Materials Database"}, "ground_state": {"method": "r²SCAN", "program": "our DFT code", "energy_above_hull_meV_per_atom": 9, "magnetic_order": "none"}, "notes_on_the_results": {"notes": ["Part of P 3p lies far down, among the s bands, which pull its lower mark down to −13.3 eV, and can pull its centre too, which comes out at −7.67 eV, so neither is given as a value.", "The rest of the states lies in shells that aren't named, such as most elements' outer s, or in no orbital, as between the atoms. At the conduction-band bottom it is so large that the named shells are a poor description. Most metals' empty p shells aren't projected on, so their neighbours' counts and shares take in part of that weight."]}, "run_times": {"this_property": ["Our DFT code, r²SCAN single point with density of states (11 atoms, 100 k-points, 847-point k-mesh for the density of states): 38 s on 16 vCPUs (AMD EPYC)."]}}